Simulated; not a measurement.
{"material": "amorphous SiO₂/largely crystalline HfO₂ with an oxide layer of 75% Te and 25% Sr", "family": "dipole layers between amorphous silica and largely crystalline hafnia", "design": {"dopant": "Sr", "codopant": "Te", "share": 75}, "added_cations_1e14_per_cm2": {"Sr": 1.81, "Te": 5.44}, "method": "Learned potentials made this structure. NEP89 quenched the two films, and PET-MAD relaxed them, and then, with every mass set to 25 u, melted the middle of the stack at 5000 K, held it at 3200 K for 4.5 ps, cooled it to 1400 K in 9 ps and then to 100 K, and relaxed it. r²SCAN at 500 eV (PAW, Γ point, dipole correction) then relaxed it for up to 12 steps, towards 0.12 eV/Å. Atoms tagged 0 stayed where the potentials put them, and those tagged 2 moved as one body. The undoped stacks' and crystalline oxides' values were calculated beforehand in the DFT code, with the same PAW files. A threshold shift is the vacuum step of a blank, which is the same stack with a layer of HfO₂, less this stack's.", "check_against_measurements": "This method missed its check: for six elements, differences between mean shifts were 0.32 V off, where 0.25 was allowed and predicting no change gives 0.44. That supports a large change's direction, and not its size. The other quantities are unchecked. Measured with Sr alone, in other stacks: the most negative of five caps of unknown dose (Kirsch et al., Applied Physics Letters, 2008), whose shifts were 0.25 to 0.6 V in size (Sivasubramani et al., VLSI Symposium 2007). No measured shift was compared for Te.", "limits": "There is no silicon channel, gate metal or fixed charge, and the layer was put at the interface by hand. The potentials have no explicit long-range electrostatics. PET-MAD's energies favour large dipoles more than r²SCAN's do, so it probably exaggerates differences between layers. The slab's free faces can set its gap. The melt's height is fixed by an assumed volume for each oxide, which the added thickness mostly repeats.", "note": "This is one small glass. Its step scatters from glass to glass by 0.6 to 1.2 V, depending on the layer, so only the mean of many is a prediction. A state's shares are as the DFT code divides it among the atoms, and another division would give other shares.", "zero_of_the_shifts": "The blank only adds HfO₂ to HfO₂, which should shift nothing, yet its vacuum step lies 0.26 ± 0.05 V from that of the stack with no layer, for an unknown cause. So the zero of these shifts is unsure by about that much, and those from the blank were mostly more negative than the measured ones.", "threshold_shift_of_all_cells_V": {"mean": -0.873, "standard_error": 0.079, "cells": 127, "mean_from_the_stack_with_no_layer": -0.61}, "r2SCAN": {"vacuum_step_hafnia_less_silica_eV": -0.436, "slab_gap_eV": 2.833, "highest_filled_state_shares": {"O": 0.76, "Si": 0.0, "Hf": 0.04, "Sr": 0.0, "Te": 0.2}, "lowest_empty_state_shares": {"O": 0.45, "Si": 0.01, "Hf": 0.03, "Sr": 0.0, "Te": 0.5}, "threshold_shift_V": -0.332, "largest_force_left_eV_per_angstrom": 0.115, "dopants": {"Sr": {"effective_coordination_number": 4.99, "oxygen_bond_angstrom": 2.511, "share_of_its_oxygens_on_Si": 0.45, "share_of_its_oxygens_on_Hf": 0.64}, "Te": {"effective_coordination_number": 3.23, "oxygen_bond_angstrom": 1.927, "share_of_its_oxygens_on_Si": 0.32, "share_of_its_oxygens_on_Hf": 0.47}}, "Si_O_Si_bridges": 41, "oxygens_on_one_Si": 14, "O_O_bonds": 0}, "structure_from_the_learned_potentials": {"cell_angstrom": [10.5, 10.5, 30.0], "elements": "O Si Si O O Si Si O O Si O O O O O O Si Si O O O O O Si O O O O O Si O O Si Si Si O O O O O Si O Si O O Si O Si O O O O O O Si Si Si O Si O Si O O O O O Si Si Si O O O O O Hf O O O O O Hf O Hf O Hf O O O O Hf O O O O O Hf O Hf Hf O Hf O O Hf Hf O O O O Hf O O Hf O O Hf Hf O Hf Hf O Hf Hf O O O Hf O O O O Hf O Hf O O Hf Hf O O O O O O O Sr Te Te Te O O O O O Te O O Te O O O O Sr O O Te", "tags": "1000100101101101111100110000111110100111001011001001100111001011001001112222122121212212112222211222212112121122122112121111112121122112221111111111111111111111111111", "positions_angstrom": [[1.44, 2.48, 10.877], [0.858, 0.258, 6.636], [0.683, 7.931, 6.288], [0.767, 7.976, 7.918], [1.168, 6.357, 14.571], [5.648, 7.048, 6.542], [1.409, 3.101, 6.701], [0.028, 8.994, 15.644], [6.904, 7.275, 5.49], [3.98, 1.453, 13.559], [9.972, 9.436, 12.603], [8.52, 2.298, 8.163], [4.436, 2.59, 14.63], [5.218, 3.801, 11.321], [2.857, 6.079, 8.008], [4.217, 10.465, 14.192], [7.462, 6.883, 17.648], [5.07, 2.247, 10.796], [9.462, 7.225, 11.218], [2.115, 8.991, 10.121], [10.346, 3.455, 6.443], [1.143, 9.414, 5.754], [2.398, 1.842, 13.217], [9.226, 8.818, 11.282], [4.306, 6.373, 5.886], [8.108, 4.556, 6.942], [7.948, 8.412, 7.575], [8.141, 2.042, 5.69], [7.602, 9.015, 11.525], [7.639, 2.547, 9.515], [9.7, 4.721, 11.325], [0.802, 6.007, 9.736], [3.638, 9.878, 15.629], [8.178, 8.204, 5.954], [6.156, 8.512, 10.861], [1.36, 10.481, 8.159], [1.685, 6.778, 5.76], [3.806, 2.034, 9.78], [6.232, 9.405, 9.52], [5.643, 5.737, 13.213], [8.206, 0.493, 6.244], [6.148, 6.028, 7.691], [9.096, 3.411, 12.076], [6.993, 0.261, 7.339], [1.931, 4.474, 12.652], [3.149, 8.169, 11.079], [1.627, 2.932, 8.288], [8.802, 3.104, 6.767], [10.011, 9.371, 9.919], [5.395, 8.51, 7.272], [6.852, 3.969, 9.193], [8.629, 2.503, 10.796], [3.402, 6.767, 10.347], [9.749, 0.4, 6.758], [2.838, 5.842, 6.414], [2.436, 2.887, 9.676], [9.77, 5.945, 10.287], [2.786, 0.63, 16.176], [6.639, 9.308, 8.007], [1.596, 1.596, 6.068], [1.452, 2.908, 12.441], [2.412, 4.269, 6.128], [4.617, 8.825, 11.426], [6.364, 1.666, 9.994], [9.667, 7.594, 5.764], [8.064, 9.692, 5.249], [2.405, 5.825, 9.512], [0.899, 9.18, 9.009], [7.376, 5.182, 8.259], [8.624, 5.855, 9.121], [10.378, 2.743, 12.88], [2.892, 4.387, 9.965], [4.57, 6.616, 22.94], [4.24, 8.366, 24.751], [3.092, 10.116, 24.325], [7.049, 4.866, 24.704], [0.746, 4.93, 21.039], [9.493, 8.369, 24.748], [7.092, 10.12, 22.745], [8.463, 8.181, 17.525], [0.428, 1.366, 23.218], [7.875, 3.749, 13.063], [5.685, 4.865, 23.226], [5.977, 8.315, 21.151], [3.095, 3.116, 24.322], [1.797, 4.872, 24.701], [8.651, 3.16, 19.152], [7.098, 6.61, 22.743], [5.971, 3.117, 19.23], [7.12, 10.08, 20.622], [4.568, 3.116, 22.932], [4.566, 10.119, 22.94], [9.819, 6.62, 22.935], [1.796, 1.366, 24.691], [9.492, 4.872, 24.751], [3.526, 2.525, 16.498], [7.112, 6.091, 16.357], [8.348, 6.616, 24.328], [5.683, 1.368, 23.229], [9.49, 1.362, 24.746], [8.346, 3.117, 24.333], [2.406, 8.836, 17.647], [1.842, 3.12, 22.738], [2.051, 3.088, 20.552], [4.84, 1.5, 19.274], [7.098, 3.117, 22.746], [3.086, 1.195, 20.303], [9.818, 3.12, 22.942], [8.377, 1.367, 20.926], [9.754, 1.434, 19.418], [9.812, 10.116, 22.93], [7.051, 8.366, 24.696], [9.851, 4.822, 19.427], [1.842, 10.113, 22.738], [1.847, 6.616, 22.738], [7.332, 3.219, 20.688], [7.103, 6.588, 20.673], [4.237, 1.371, 24.75], [1.829, 10.076, 20.651], [3.094, 6.615, 24.326], [3.151, 4.862, 20.44], [4.321, 8.43, 18.505], [1.976, 6.673, 20.452], [9.845, 1.661, 17.24], [0.654, 1.37, 21.099], [0.715, 8.346, 21.104], [0.433, 4.87, 23.224], [6.091, 7.307, 18.572], [1.799, 8.368, 24.695], [8.442, 0.111, 14.768], [3.15, 8.563, 20.219], [8.346, 10.116, 24.327], [7.049, 1.37, 24.706], [9.685, 8.512, 19.173], [8.2, 6.101, 18.902], [4.239, 4.862, 24.745], [0.432, 8.37, 23.22], [5.681, 8.368, 23.226], [8.508, 4.937, 20.998], [5.875, 1.304, 21.082], [5.957, 4.964, 21.108], [8.397, 10.333, 18.974], [5.116, 1.536, 17.269], [3.378, 3.096, 18.696], [3.322, 6.543, 18.617], [6.318, 4.351, 15.111], [6.534, 5.202, 11.714], [4.437, 4.835, 18.738], [10.17, 10.374, 14.291], [4.787, 9.224, 16.597], [4.807, 1.422, 12.163], [0.648, 3.108, 19.219], [4.354, 4.459, 16.774], [1.633, 3.21, 16.173], [2.637, 6.076, 13.519], [5.563, 10.055, 19.133], [8.433, 8.318, 20.642], [10.253, 3.219, 16.238], [0.443, 10.121, 19.172], [10.028, 4.718, 17.318], [0.401, 6.751, 19.134], [2.713, 8.563, 15.081], [7.1, 10.352, 16.858], [2.317, 7.666, 12.426], [6.217, 6.914, 10.649], [1.444, 7.832, 16.339]]}, "structure_after_r2SCAN": {"cell_angstrom": [10.5, 10.5, 30.0], "elements": "O Si Si O O Si Si O O Si O O O O O O Si Si O O O O O Si O O O O O Si O O Si Si Si O O O O O Si O Si O O Si O Si O O O O O O Si Si Si O Si O Si O O O O O Si Si Si O O O O O Hf O O O O O Hf O Hf O Hf O O O O Hf O O O O O Hf O Hf Hf O Hf O O Hf Hf O O O O Hf O O Hf O O Hf Hf O Hf Hf O Hf Hf O O O Hf O O O O Hf O Hf O O Hf Hf O O O O O O O Sr Te Te Te O O O O O Te O O Te O O O O Sr O O Te", "tags": "1000100101101101111100110000111110100111001011001001100111001011001001112222122121212212112222211222212112121122122112121111112121122112221111111111111111111111111111", "positions_angstrom": [[1.33, 2.512, 10.831], [0.858, 0.258, 6.636], [0.683, 7.931, 6.288], [0.767, 7.976, 7.918], [1.051, 6.36, 14.516], [5.648, 7.048, 6.542], [1.409, 3.101, 6.701], [-0.169, 8.94, 15.618], [6.904, 7.275, 5.49], [3.867, 1.49, 13.482], [9.942, 9.431, 12.609], [8.52, 2.298, 8.163], [4.224, 2.705, 14.505], [5.192, 3.792, 11.26], [2.857, 6.079, 8.008], [4.122, 10.53, 14.155], [7.117, 7.119, 17.471], [5.033, 2.235, 10.764], [9.486, 7.211, 11.218], [2.105, 8.971, 10.123], [10.346, 3.455, 6.443], [1.143, 9.414, 5.754], [2.285, 1.781, 13.105], [9.222, 8.801, 11.282], [4.306, 6.373, 5.886], [8.108, 4.556, 6.942], [7.948, 8.412, 7.575], [8.141, 2.042, 5.69], [7.595, 8.974, 11.506], [7.606, 2.534, 9.502], [9.64, 4.693, 11.293], [0.791, 5.976, 9.727], [3.398, 9.992, 15.539], [8.178, 8.204, 5.954], [6.142, 8.493, 10.851], [1.36, 10.481, 8.159], [1.685, 6.778, 5.76], [3.746, 2.01, 9.784], [6.227, 9.403, 9.516], [5.525, 5.744, 13.136], [8.206, 0.493, 6.244], [6.148, 6.028, 7.691], [9.012, 3.407, 12.064], [6.993, 0.261, 7.339], [1.837, 4.445, 12.647], [3.139, 8.143, 11.084], [1.627, 2.932, 8.288], [8.802, 3.104, 6.767], [10.006, 9.363, 9.914], [5.395, 8.51, 7.272], [6.852, 3.969, 9.193], [8.556, 2.469, 10.804], [3.397, 6.758, 10.328], [9.749, 0.4, 6.758], [2.838, 5.842, 6.414], [2.396, 2.887, 9.688], [9.759, 5.933, 10.282], [2.499, 0.772, 15.95], [6.639, 9.308, 8.007], [1.596, 1.596, 6.068], [1.344, 2.896, 12.406], [2.412, 4.269, 6.128], [4.604, 8.81, 11.417], [6.311, 1.658, 9.931], [9.667, 7.594, 5.764], [8.064, 9.692, 5.249], [2.397, 5.813, 9.51], [0.899, 9.18, 9.009], [7.376, 5.182, 8.259], [8.621, 5.867, 9.104], [10.278, 2.72, 12.865], [2.882, 4.377, 9.973], [4.203, 6.889, 22.734], [3.873, 8.639, 24.545], [2.724, 10.389, 24.119], [6.682, 5.139, 24.498], [0.39, 5.206, 20.826], [9.126, 8.642, 24.542], [6.724, 10.392, 22.539], [8.067, 8.44, 17.328], [0.061, 1.639, 23.012], [7.784, 3.774, 13.035], [5.317, 5.138, 23.02], [5.595, 8.573, 20.925], [2.727, 3.389, 24.116], [1.43, 5.144, 24.495], [8.305, 3.44, 18.941], [6.73, 6.883, 22.537], [5.625, 3.37, 19.012], [6.781, 10.346, 20.432], [4.2, 3.389, 22.726], [4.199, 10.392, 22.734], [9.452, 6.893, 22.729], [1.428, 1.639, 24.485], [9.125, 5.144, 24.545], [3.175, 2.683, 16.306], [6.747, 6.292, 16.206], [7.98, 6.89, 24.122], [5.316, 1.641, 23.023], [9.123, 1.635, 24.54], [7.979, 3.39, 24.127], [2.139, 9.102, 17.535], [1.475, 3.393, 22.532], [1.694, 3.334, 20.353], [4.492, 1.758, 19.103], [6.731, 3.39, 22.54], [2.728, 1.438, 20.11], [9.451, 3.393, 22.736], [8.027, 1.64, 20.711], [9.397, 1.7, 19.208], [9.445, 10.389, 22.724], [6.684, 8.639, 24.49], [9.512, 5.079, 19.217], [1.475, 10.386, 22.532], [1.48, 6.889, 22.532], [6.978, 3.495, 20.483], [6.758, 6.844, 20.472], [3.87, 1.644, 24.544], [1.459, 10.334, 20.45], [2.727, 6.888, 24.12], [2.789, 5.104, 20.189], [4.05, 8.664, 18.455], [1.602, 6.934, 20.27], [9.469, 1.939, 17.02], [0.292, 1.627, 20.887], [0.321, 8.617, 20.882], [0.066, 5.143, 23.018], [5.775, 7.517, 18.433], [1.432, 8.641, 24.489], [8.292, 0.094, 14.647], [2.782, 8.782, 20.097], [7.979, 10.389, 24.121], [6.681, 1.644, 24.5], [9.325, 8.787, 18.968], [7.898, 6.362, 18.702], [3.872, 5.135, 24.539], [0.065, 8.643, 23.014], [5.313, 8.64, 23.02], [8.165, 5.199, 20.798], [5.521, 1.585, 20.89], [5.6, 5.237, 20.887], [8.051, 10.594, 18.769], [4.754, 1.725, 17.099], [3.021, 3.317, 18.48], [2.98, 6.783, 18.381], [6.075, 4.425, 15.095], [6.48, 5.197, 11.698], [4.062, 5.067, 18.495], [10.046, 10.36, 14.307], [4.525, 9.375, 16.543], [4.775, 1.431, 12.14], [0.305, 3.359, 19.018], [3.947, 4.663, 16.537], [1.267, 3.321, 15.926], [2.537, 6.035, 13.54], [5.239, 10.324, 18.98], [8.068, 8.591, 20.432], [9.906, 3.482, 16.023], [0.092, 10.389, 18.955], [9.791, 4.974, 17.118], [0.083, 7.033, 18.899], [2.513, 8.658, 15.008], [6.784, 10.538, 16.641], [2.31, 7.611, 12.414], [6.188, 6.901, 10.608], [1.324, 7.899, 16.318]]}, "run_times": ["melt and quench of 2 cells with the learned potential PET-MAD, 64 runs (166 atoms): 2,461 to 4,590 s each on 4 vCPUs (AMD EPYC, Intel Xeon).", "r²SCAN relaxation, 128 runs (166 atoms): 135 to 1,340 s each on 16 vCPUs (AMD EPYC, Intel Xeon).", "HSE06 single point, 3 runs (166 atoms): 553 to 999 s each on 16 vCPUs (AMD EPYC, Intel Xeon)."]}